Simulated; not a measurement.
{"formula": "MgHfCo2", "space_group": "Fm-3m", "property": "magnetic ordering temperature, exchange couplings and magnons", "method": {"name": "r²SCAN linear response, with a classical Monte Carlo", "program": "The DFT code and UppASD 6.0.2"}, "notes": ["The spins are turned slightly, with all the electrons free to relax, and the energy is mapped on E = −Σ J e·e over pairs of unit vectors, so a positive J favours parallel spins.", "The Curie–Weiss temperature is much rougher than an ordering temperature, and can have the wrong sign where couplings compete.", "A coupling's neighbours are the number of such pairs that an atom of its first site has, on average.", "The values leave out spin–orbit coupling.", "The remaining notes are on the crystal's structure and ground state.", "r²SCAN puts the magnetic metals Cr, Fe and Co too low in energy beside many of their compounds, so one that has been made can seem unstable, most of all where that element is among its competing phases.", "r²SCAN can give a metal moments that are too large, or that the real one lacks, and can choose the wrong order."], "caution": "Some of these results are doubtful; see the notes after them.", "values": {"neel_temperature_K": 503, "mean_field_temperature_K": 608, "curie_weiss_temperature_K": -442, "model_keeps_the_order": true, "magnon_bandwidth_meV": 784, "fastest_magnon_speed_km_per_s": 260, "slowest_magnon_speed_km_per_s": 200, "mean_spins_with_what_they_induce_μB": {"Co": 0.67}, "chief_couplings": [{"pair": "Co–Co", "distance_Å": 3.08, "neighbours": 4, "spins": "parallel", "J_meV": 13.0}, {"pair": "Co–Co", "distance_Å": 3.08, "neighbours": 2, "spins": "opposed", "J_meV": -5.2}, {"pair": "Co–Co", "distance_Å": 4.36, "neighbours": 12, "spins": "67% opposed", "J_meV": -8.0}, {"pair": "Co–Co", "distance_Å": 5.34, "neighbours": 8, "spins": "opposed", "J_meV": -10.0}, {"pair": "Co–Co", "distance_Å": 6.16, "neighbours": 4, "spins": "parallel", "J_meV": 7.8}, {"pair": "Co–Co", "distance_Å": 6.16, "neighbours": 2, "spins": "parallel", "J_meV": -2.4}, {"pair": "Co–Co", "distance_Å": 6.89, "neighbours": 8, "spins": "parallel", "J_meV": -0.8}, {"pair": "Co–Co", "distance_Å": 6.89, "neighbours": 16, "spins": "half opposed", "J_meV": -0.1}, {"pair": "Co–Co", "distance_Å": 7.55, "neighbours": 16, "spins": "opposed", "J_meV": 0.37}, {"pair": "Co–Co", "distance_Å": 7.55, "neighbours": 8, "spins": "parallel", "J_meV": -0.21}, {"pair": "Co–Co", "distance_Å": 9.24, "neighbours": 4, "spins": "parallel", "J_meV": 1.3}, {"pair": "Co–Co", "distance_Å": 9.24, "neighbours": 2, "spins": "opposed", "J_meV": -1.1}, {"pair": "Co–Co", "distance_Å": 9.24, "neighbours": 24, "spins": "33% opposed", "J_meV": 0.0}]}, "structure": {"cell": {"a": 6.162}, "sites": [["Mg", "4a", 0, 0, 0], ["Hf", "4b", 0.5, 0.5, 0.5], ["Co", "8c", 0.25, 0.25, 0.25]], "relaxed_in": "r²SCAN", "starting_structure": "a calculated one from the Alexandria database"}, "ground_state": {"method": "r²SCAN", "program": "dft", "energy_above_hull_meV_per_atom": 78, "magnetic_order": "antiferromagnetic"}, "notes_on_the_results": {"notes": ["In this calculation it is a metal.", "All of one atom's couplings add up to: Co +210 meV. In such a sum each counts as positive where it favours this order. The model fades them out between 12 and 24 Å, and each sum is of the faded ones, though the chief couplings are given whole. Pairs that the crystal's symmetry relates have different couplings in this order, which no Heisenberg model on a rigid lattice would give. One cause may be that the order strains the cell, so that the pairs' lengths differ from those listed by up to 0.10 Å. The couplings are therefore averaged for all but the magnons, and then add up to: Co +157 meV. In the model, parallel spins lie 136 meV per spin above this order, with the structure held.", "In the model this order is stable against every small turn, so no spiral, canting or other order lies lower.", "Moments this small change their size as they turn, which the model leaves out, so the temperatures may be wrong by a factor of two or more.", "The magnons are from linear spin-wave theory without anisotropy. The higher magnons would be broadened by the electrons' spin flips. The model holds these small moments at a fixed size, so its magnons may be far off.", "The response is on a k-mesh of 864 points, with a smearing of 0.1 eV.", "A metal's distant couplings converge slowly. In our test on 142 metals of up to 16 atoms, by the force theorem, a k-mesh 1.5 times as fine, with the couplings faded out by 36 Å, changed the mean-field temperature by a median 1%. It changed those stiffnesses and magnon speeds that we would give as values by a median 3%, and one in ten by over 14%, and it reversed the order's stability against small turns in 9 of the metals.", "The remaining notes are on the crystal's structure and ground state.", "In its magnetic order, a distortion strains the crystal by up to 1.7%, which is averaged out in the structure that is given."]}, "run_times": {"this_property": ["r²SCAN single point (8 atoms, 108 k-points, spin-polarised, light settings): 10 s on 4 vCPUs (AMD EPYC).", "r²SCAN single point with exchange couplings (8 atoms, 864 k-points, spin-polarised): 18 min on 8 vCPUs (Intel Xeon).", "UppASD, classical Heisenberg Monte Carlo temperature scan with the model's ground state and spin waves (4 spins and 3,948 couplings per cell, supercells of some thousands of spins): 6.0 min on 4 vCPUs (AMD EPYC).", "Together these used 2.8 vCPU-hours."]}}